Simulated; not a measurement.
{"series": "SiH3CH2CHCH2*, on the clean faces of conductors", "what_changes": "the face", "about": "These values are gathered from the members' own records, and the series may have further members that aren't given here. A pair of members is compared in the methods that have both. The methods disagree on it if two put it in opposite orders, each by more than any stated margin, and it's otherwise too close to tell if one is within that margin. Signs are counted likewise. A percentage is null where the mean size is within the margin. Agreement between methods doesn't show that they're right.", "quantities": [{"quantity": "the energy of SiH3CH2CHCH2(g) → SiH3CH2CHCH2*, in eV", "methods_and_checks": ["Plane-wave PAW DFT. rev-vdW-DF2 made the structures and vibrations, from starts that learned potentials proposed, and r²SCAN+rVV10, optB88-vdW and RPBE are single points on those structures. optB88-vdW is close kin to rev-vdW-DF2, so their agreement shows little, and RPBE has no dispersion, so it binds large fragments too weakly. A star marks what is adsorbed. Each fragment is alone in its cell on a clean face, where a film that grows is crowded and rough. Energies are electronic, with no zero-point energy unless they say so. Against 9 binding energies of H, O and small molecules on Ru, Rh and Ir, derived from measurements, the mean absolute error was 0.33 eV (29% of the mean size) in rev-vdW-DF2, 0.49 (43%) in r²SCAN+rVV10, 0.33 (29%) in optB88-vdW and 0.29 (25%) in RPBE. In rev-vdW-DF2, all of them were too strong. RPBE's error is mostly that of NH₃ and two alkanes, which it binds too weakly or not at all. In rev-vdW-DF2, 7 differences between them of over 0.2 eV (0.61 on average) were 25% off, and 100% had the right sign. So rev-vdW-DF2 missed our pass mark (0.2 eV and 25%, with differences under 50% off and 85% right in sign). Trends between faces are barely tested. No measured case had a halogen, a precursor or a large ligand, or was on Mo or a compound."], "members": [{"member": "CoSi(100)", "note": "In DFT 2 of its 5 starts didn't stay whole, and the lowest of those became SiH2CH2CHCH2* + H*, so this minimum may be a high and short-lived one, whose energy is no guide to how strongly the face binds it.", "rev-vdW-DF2": -2.22, "r²SCAN+rVV10": -2.53, "optB88-vdW": -2.09, "RPBE": -1.02}, {"member": "CoSi₂(110)", "rev-vdW-DF2": -1.37, "r²SCAN+rVV10": -1.53, "optB88-vdW": -1.47, "RPBE": -0.53}, {"member": "CoSi₂(111)", "rev-vdW-DF2": -0.7, "r²SCAN+rVV10": -0.99, "optB88-vdW": -0.6, "RPBE": 0.24}, {"member": "IrSi(011)", "note": "It has a pose 0.16 eV lower in rev-vdW-DF2 that counts as broken, though its Si–H distance is only 1.95 Å, so its energy depends on where a bond is taken to end. In DFT 1 of its 4 starts didn't stay whole, and the lowest of those became SiH2CH2CHCH2* + H*, so this minimum may be a high and short-lived one, whose energy is no guide to how strongly the face binds it.", "rev-vdW-DF2": -1.22, "r²SCAN+rVV10": -1.49, "optB88-vdW": -1.17, "RPBE": -0.18}, {"member": "MnP-type RhSi(011)", "rev-vdW-DF2": -1.04, "r²SCAN+rVV10": -1.18, "optB88-vdW": -1.11, "RPBE": -0.1}, {"member": "NiSi(010)", "rev-vdW-DF2": -2.68, "r²SCAN+rVV10": -3.19, "optB88-vdW": -2.5, "RPBE": -1.39}, {"member": "NiSi(111)", "note": "In DFT 1 of its 5 starts didn't stay whole, and the lowest of those became SiH2CH2CHCH2* + H*, so this minimum may be a high and short-lived one, whose energy is no guide to how strongly the face binds it.", "rev-vdW-DF2": -1.73, "r²SCAN+rVV10": -1.96, "optB88-vdW": -1.76, "RPBE": -0.73}, {"member": "NiSi₂(111)", "rev-vdW-DF2": -1.07, "r²SCAN+rVV10": -1.22, "optB88-vdW": -1.12, "RPBE": -0.25}, {"member": "PtSi(011)", "rev-vdW-DF2": -1.7, "r²SCAN+rVV10": -2.04, "optB88-vdW": -1.72, "RPBE": -0.8}, {"member": "δ-Ni₂Si(100)", "rev-vdW-DF2": -2.78, "r²SCAN+rVV10": -3.18, "optB88-vdW": -2.61, "RPBE": -1.63}], "agreement": {"margin": 0.05, "all methods but RPBE": {"on_each_member's_sign": {"agree": 10, "disagree": 0}, "on_each_pair's_order": {"agree": 40, "disagree": 0, "too_close_to_tell": 5}}, "all methods": {"on_each_member's_sign": {"agree": 9, "disagree": 1}, "on_each_pair's_order": {"agree": 40, "disagree": 1, "too_close_to_tell": 4}}, "r²SCAN+rVV10 against rev-vdW-DF2": {"on_each_member's_sign": {"agree": 10, "disagree": 0}, "on_each_pair's_order": {"agree": 41, "disagree": 0, "too_close_to_tell": 4}, "mean_difference": -0.28, "mean_absolute_difference_as_percent_of_the_mean_size": 17.0, "mean_absolute_difference_in_changes_between_members_as_percent_of_their_mean_size": 16.5}, "optB88-vdW against rev-vdW-DF2": {"on_each_member's_sign": {"agree": 10, "disagree": 0}, "on_each_pair's_order": {"agree": 42, "disagree": 0, "too_close_to_tell": 3}, "mean_difference": 0.036, "mean_absolute_difference_as_percent_of_the_mean_size": 5.5, "mean_absolute_difference_in_changes_between_members_as_percent_of_their_mean_size": 14.7}, "RPBE against rev-vdW-DF2": {"on_each_member's_sign": {"agree": 9, "disagree": 1}, "on_each_pair's_order": {"agree": 42, "disagree": 1, "too_close_to_tell": 2}, "mean_difference": 1.01, "mean_absolute_difference_as_percent_of_the_mean_size": 61.3, "mean_absolute_difference_in_changes_between_members_as_percent_of_their_mean_size": 22.1}}}]}